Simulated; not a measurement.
{"formula": "Ni3Te4", "space_group": "Fd-3m", "property": "band gap", "method": {"name": "HSE06, without phonons or spin–orbit coupling", "program": "dft", "known_error": "In our tests HSE06 left no gap in two magnets that are measured to have one of about 1 eV or more."}, "notes": ["The calculation keeps the crystal's symmetry, so it could miss a gap that needs orbitals or charges to order, or atoms to pair."], "caution": "Some of these results are doubtful; see the notes after them.", "structure": {"origin_choice": 2, "cell": {"a": 10.664}, "sites": [["Ni", "8a", 0.125, 0.125, 0.125], ["Ni", "16d", 0.5, 0.5, 0.5], ["Te", "32e", 0.2582, 0.2582, 0.2582]], "relaxed_in": "r²SCAN", "starting_structure": "a calculated one from the Open Quantum Materials Database"}, "values": {"band_gap_eV": 0.0, "sizes_of_the_largest_moments_within_atomic_spheres_μB": {"Ni": 0.83}}, "ground_state": {"method": "r²SCAN", "program": "dft", "energy_above_hull_meV_per_atom": 0, "band_gap_eV": 0.0, "band_gap_with_spin_orbit_eV": 0.0, "magnetic_order": "ferromagnetic", "kind_of_order_is_decided_in_this_method": false}, "notes_on_the_results": {"notes": ["Neither spin has a gap at the Fermi level in HSE06.", "HSE06's run for the gap ends with other moments than the ground state's: the moment on one Ni goes from 0.01 to 0.66 μB and some moments are opposed to the others.", "The remaining notes are on the crystal's structure and ground state.", "The magnetic order is undecided, since the lowest states are too close to rank with confidence. DFT often gives a metal weak moments that the real one lacks, so this one's may not be real."]}, "run_times": {"this_property": ["HSE06 single point with band energies (14 atoms, 4×4×4 k-mesh, bands at 4 k-points, spin-polarised): 1.8 min on 16 vCPUs (AMD EPYC).", "HSE06 single point with band energies (14 atoms, 4×4×4 k-mesh, bands at 4 k-points, spin-polarised): 59 s on 32 vCPUs (AMD EPYC).", "PBEsol+U single point, 3 runs (14 atoms, 2×2×2 k-mesh, spin-polarised): 6 to 7 s each on 4 vCPUs (AMD EPYC), summing to 20 s.", "PBEsol+U search for the lowest filling of the orbitals (14 atoms, 2×2×2 k-mesh, spin-polarised, light settings): 9 s on 4 vCPUs (AMD EPYC).", "Together these used 62 vCPU-minutes."]}}